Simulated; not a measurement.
{"formula": "MnAu2Zn5", "space_group": "I4/mmm", "property": "orbital make-up of the electronic states", "method": {"name": "r²SCAN, with Löwdin's projections of the states", "program": "our DFT code", "known_error": "In our tests on 61 crystals, our DFT code and VASP agreed within 0.05 eV on a centre and 1 point on a share nine times in ten, but another choice of orbitals often changes a share by 10 to 60% of itself, and typically moves a centre by 0.1 eV, or by 0.3 for an early metal's d and 0.7 for a metal's p."}, "notes": ["Our DFT code projects the states on free atoms' orbitals, made orthogonal by Löwdin's method, and our own script averages over energy, so counts and shares are approximate.", "A shell's centre is the mean energy of the middle 80% of its filled states, over all its element's atoms, and its marks are the means around their 10% and 90% points. Its count includes its share of the bonds, so a formally empty shell has one too.", "In our tests against measurement (in arXiv:1505.05245 and arXiv:2007.11150), r²SCAN put the d states of Zn and Cd 1.6 to 3.2 eV too high.", "Energies are from the Fermi level, and states are counted down to −12 eV, or −17 for Zn 3d. A shell may have gaps between its marks, so its centre is a mean and needn't be a level. Weight in a distant band can pull a mark far out, and the centre too.", "Densities of states are of both spins, and are converged to about 5%, except beside narrow peaks and in dips. Those at the Fermi level are averaged over about 0.1 eV, so beside a steep edge they take in its tail.", "These states are calculated without spin–orbit coupling, which would split Au 5d.", "The remaining notes are on the crystal's structure and ground state.", "r²SCAN can give a metal moments that are too large, or that the real one lacks, and can choose the wrong order."], "caution": "Some of these results are doubtful; see the notes after them.", "values": {"filled_shells": {"Mn 3d": {"electrons_per_atom": 5.9, "centre_eV": -2.79, "lower_mark_eV": -4.4, "upper_mark_eV": -0.8}, "Au 5d": {"electrons_per_atom": 9.8, "centre_eV": -5.09, "lower_mark_eV": -7.2, "upper_mark_eV": -3.5}, "Zn 3d": {"electrons_per_atom": 10.0, "centre_eV": -7.72, "lower_mark_eV": -8.2, "upper_mark_eV": -7.0}}, "states_at_the_fermi_level_per_eV_per_atom": 0.3, "mean_states_per_eV_per_atom_in_ranges_from_the_fermi_level": {"−1.5 to 0 eV": 0.35, "−0.3 to 0 eV": 0.35, "0 to 0.3 eV": 0.26, "0 to 1.5 eV": 0.29}, "shares_at_the_fermi_level_percent": {"Mn 3d": 32, "Au 5d": 5, "Zn 3d": 1, "the rest": 62}, "states_at_the_fermi_level_per_eV_per_atom_of_its_element": {"Mn 3d": 0.75, "Au 5d": 0.054, "Zn 3d": 0.007}}, "structure": {"cell": {"a": 3.97, "c": 15.142}, "sites": [["Mn", "2a", 0, 0, 0], ["Au", "4e", 0, 0, 0.234], ["Zn", "2b", 0, 0, 0.5], ["Zn", "8g", 0, 0.5, 0.1187]], "relaxed_in": "r²SCAN", "starting_structure": "a calculated one from the Alexandria database"}, "ground_state": {"method": "r²SCAN", "program": "our DFT code", "energy_above_hull_meV_per_atom": 66, "magnetic_order": "antiferromagnetic"}, "notes_on_the_results": {"notes": ["Within 1.5 eV of the Fermi level the density of states, per eV and atom and averaged over about 0.1 eV, is highest (0.41) at −0.55 eV. Within 1.5 eV of the Fermi level it is lowest (0.25) at +0.20 eV.", "The rest of the states lies in shells that aren't named, such as most elements' outer s, or in no orbital, as between the atoms. At the Fermi level it is so large that the named shells are a poor description. Most metals' empty p shells aren't projected on, so their neighbours' counts and shares take in part of that weight."]}, "run_times": {"this_property": ["Our DFT code, r²SCAN single point with density of states (16 atoms, 243 k-points, 1,445-point k-mesh for the density of states, spin-polarised): 41 s on 16 vCPUs (Intel Xeon)."]}}